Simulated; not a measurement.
{"formula": "MnFe3", "space_group": "P6_3/mmc", "property": "Bader charges", "method": {"name": "r²SCAN, with Bader's analysis of the density", "program": "our DFT code", "known_error": "In our tests on over 100 crystals, our DFT code's and VASP's mean charges of an element differed by 0.01 e in the median, and by about 0.3 e at most, in perchlorates, where our DFT code's match a calculation with all the electrons."}, "notes": ["A Bader charge is not an oxidation state: in a salt it's usually smaller, and in an alloy it also counts how the atoms share the space.", "Our own script averages the atoms' charges, and gives any maximum of the density on a bond between two like atoms of a non-metal or metalloid to those atoms.", "Electrons between the atoms, as in an electride, count as an atom's unless the density has a maximum there.", "The remaining notes are on the crystal's structure and ground state.", "r²SCAN puts the magnetic metals Cr, Fe and Co too low in energy beside many of their compounds, so one that has been made can seem unstable, most of all where that element is among its competing phases.", "r²SCAN can give a metal moments that are too large, or that the real one lacks, and can choose the wrong order."], "caution": "The crystal's structure or ground state is in some doubt; see the notes after the results.", "structure": {"cell": {"a": 5.168, "c": 4.175}, "sites": [["Mn", "2c", "1/3", "2/3", 0.25], ["Fe", "6h", 0.8414, 0.6828, 0.25]], "relaxed_in": "r²SCAN", "starting_structure": "a calculated one from the Open Quantum Materials Database"}, "values": {"mean_charges_e": {"Mn": 0.45, "Fe": -0.15}, "mean_basin_volumes_Å3": {"Mn": 11.5, "Fe": 12.3}}, "ground_state": {"method": "r²SCAN", "program": "our DFT code", "energy_above_hull_meV_per_atom": 164, "magnetic_order": "ferrimagnetic"}, "notes_on_the_results": {"notes": ["The remaining notes are on the crystal's structure and ground state.", "Another structure of this formula, one from the Materials Project in space group P4/mmm, lies 85 meV per atom below the crystal."]}, "run_times": {"this_property": ["Our DFT code, r²SCAN single point with Bader charges (8 atoms, 1,200 k-points, spin-polarised): 43 s on 4 vCPUs (AMD EPYC)."]}}